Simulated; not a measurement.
{"property": "hyperfine couplings of a paramagnetic defect, as ESR and ENDOR would see them", "host": "tetragonal SrTiO₃", "formula": "SrTiO3", "defect": "Cr on a site of Ti", "symbol": "Cr_Ti", "charge": -1, "spin_S": "3/2", "method": "Every coupling is calculated by DFT, and not measured, in the plane-wave PAW program VASP 6.6.1 (a patched build), with the tensors as in Szász, Hornos, Marsman and Gali (Phys. Rev. B 88, 075202). Each is under its method's name: the screened hybrid HSE06; DD-PBE0, an unscreened hybrid with a share of 1/ε∞ = 0.177 of exact exchange (with ε∞ from r²SCAN in our DFT code); the meta-GGA r²SCAN; or the GGA PBEsol. With less exact exchange a trapped carrier tends to spread further. The cell has 130 sites, on r²SCAN's lattice from our DFT code, with the Γ point alone, a cutoff of 400 eV and the PAW files Cr_pv, O, Sr_sv_GW and Ti_sv. The starting structure and the spin came from an earlier search over sites, shapes and spins, in r²SCAN and HSE06 in our DFT code. HSE06 relaxed it at that spin, aiming at forces under 0.05 eV/Å. Each method was then made self-consistent at that one structure and spin, from HSE06's orbitals. The contact term includes VASP's perturbative term for the core's polarisation at Cr, O and Ti, which VASP finds with a GGA's potential in every method. No zero-field splitting is given, since this method can't give one for spins on heavier atoms or on separate anions. The calculation is scalar-relativistic, with no spin–orbit coupling, and so has no g shift and no orbital term. It has no vibrations either. Nuclear spins, moments and abundances are from EasySpin's table, after Stone (IAEA INDC(NDS)-0658 and 0650).", "lab_check": "For transition-metal guests' own nuclei, the method missed its check against 28 measured couplings: HSE06's median error in a coupling's size was 39%, with 8 within 30%. DD-PBE0's was 39%, r²SCAN's 51% and PBEsol's 48%. Even the 16 d³ and d⁵ ions of V to Fe, which have little orbital moment, were all too small in size in HSE06, by 30 to 57%. The 5 d⁷ and d⁸ ions of Co, Ni and Cu, whose orbital term is left out, were all too large, by 15 to 216%. For nuclei other than transition-metal guests' own, the method passed its check against 73 measured couplings of 45 centres: HSE06's median error in a coupling's size was 7%, with 65 within 30%. DD-PBE0's was 7%, r²SCAN's 10% and PBEsol's 19%. HSE06's median error in 16 measured quadrupole couplings' sizes was 8%, and 58 of 71 centres had the point group of their source's model. Signs weren't checked, and many of the measured values were read from abstracts or from others' tables. Another 8 measured centres have no finished calculation. This centre was among the measured ones, and HSE06's error in size was -37% for the coupling of Cr that it puts at 30.5 MHz. Its source's model has the point group Oh, so this structure isn't quite the measured one.", "known_error": "In tests in HSE06 on a few centres, the largest coupling of the atom with the most spin changed by up to 7% in a cell twice as large (5 centres, in SiC, AlN, Si₃N₄ and HfO₂), by up to 3% with a higher cutoff and finer grids (9 centres), and by under 1% when relaxed further (10). In the first two of those tests, weaker couplings changed by up to 11% and 6%. All of those were at the Γ point. For five more centres in smaller cells of InGaZnO₄, In₂O₃ and ZnO, three of them at a mean-value point, the higher cutoff and finer grids changed none by over 4%. In narrower gaps the spin reaches further, and the errors are larger: for Se⁺ in Si, in PBEsol, 512 sites on a mesh changed the nearest Si's coupling by about 20%, and a weaker one by over a factor of two. Each PAW file was tested on a few small radicals or free ions, against all-electron X2C in PySCF in the same functional, with the coupling's operator by our own code. Each isotope below has VASP's error in a for the worst test with s-like spin, and for the worst with pure p or d spin, whose a comes from polarisation alone, where there was such a test. Those errors are percentages of the all-electron HSE06 value, and a positive one lies on the side away from zero. With p or d spin, much of r²SCAN's and PBEsol's difference from HSE06 in a is this error in the core's treatment, so b and the atoms' spins compare the functionals more fairly. The field gradients weren't tested in that way. Quadrupole couplings of B, Zn, Ga, Ge and In may be somewhat off. Searching 47 defects again, with three times the random moves, found a state that was over 0.1 eV lower at 5 of their 154 stable charges (3%), all in oxides.", "definitions": "Couplings are for H = S·A·I, with the state's whole spin S, and include the sign of the isotope's magnetic moment. The isotropic part a is the contact term. The axial part b is half of the dipolar principal value of largest size, so an axial tensor has a + 2b along its axis and a − b across it. At g = 2, 28.0 MHz splits a line by 1 mT. Vzz is the electric field gradient's principal value of largest size, and η is |Vxx − Vyy|/|Vzz|. In the methods other than HSE06, b and Vzz are from the principal values whose axes lie nearest to HSE06's. An atom's spin is the net spin, in electrons, of all the space that is nearer to it than to any other atom, so a vacancy's is shared among its neighbours. The parts by angular momentum are those within its PAW sphere, which misses much of a diffuse orbital and can take in some of a neighbour's. Places are in Å from the defect's middle. They and the axes are in the Cartesian frame of the primitive cell below. A small v is a vacancy.", "notes": ["Spin lies in the d shell of Cr. Except in high-spin d⁵ and octahedral d³, the missing orbital term can change its couplings by up to a factor of three, or even their sign.", "In the search for starts, HSE06's perfect cell of this host gained energy by distorting, so some of the distortion here may be the host's own."], "structure_in_HSE06": {"in_words": "One Cr lies on a 6-fold site of Ti, with 6 O at 1.97 to 1.99 Å.", "atoms_as_element_x_y_z_spin": ["Cr 0.00 0.00 0.00 2.76", "O -1.45 -1.34 -0.05 0.02", "O 0.01 -0.04 1.97 0.02", "O -1.32 1.47 0.01 0.02", "O 1.34 -1.46 -0.04 0.02", "O 1.47 1.33 0.02 0.02", "O 0.02 0.05 -1.99 0.02", "Sr -0.03 2.75 -1.92 0.00", "Sr 2.74 -0.01 -1.93 0.00", "Sr -0.02 -2.75 -1.93 0.00", "Sr -0.03 -2.73 1.97 0.00", "Sr 2.73 0.00 1.98 0.00", "Sr -2.77 0.00 -1.92 0.00", "Sr -0.01 2.74 1.98 0.00", "Sr -2.75 0.00 1.97 0.00"]}, "spin_on_all_atoms_by_element": {"HSE06": {"Cr": 2.76, "O": 0.16, "Sr": 0.01, "Ti": 0.07}, "DD-PBE0": {"Cr": 2.72, "O": 0.17, "Sr": 0.01, "Ti": 0.1}, "r²SCAN": {"Cr": 2.66, "O": 0.18, "Sr": 0.01, "Ti": 0.16}, "PBEsol": {"Cr": 2.49, "O": 0.21, "Sr": 0.02, "Ti": 0.28}}, "isotopes": {"⁵³Cr": {"I": "3/2", "γ/2π_MHz/T": -2.411, "Q_barn": -0.15, "natural_abundance_percent": 9.501, "tests_on_radicals": {"with pure d spin": {"all_electron_a_in_HSE06_MHz": 62.9, "VASP's_error_percent": {"HSE06": 1, "r²SCAN": 27, "PBEsol": 7}}}}, "¹⁷O": {"I": "5/2", "γ/2π_MHz/T": -5.774, "Q_barn": -0.0256, "natural_abundance_percent": 0.038, "tests_on_radicals": {"with s-like spin": {"all_electron_a_in_HSE06_MHz": -275, "VASP's_error_percent": {"HSE06": 3, "r²SCAN": 15, "PBEsol": 6}}, "with pure p spin": {"all_electron_a_in_HSE06_MHz": -58.8, "VASP's_error_percent": {"HSE06": 5, "r²SCAN": 69, "PBEsol": 19}}, "VASP's_error_in_b_in_HSE06_percent": 2}}, "⁴⁷Ti": {"I": "5/2", "γ/2π_MHz/T": -2.404, "Q_barn": 0.302, "natural_abundance_percent": 7.44, "tests_on_radicals": {"with pure d spin": {"all_electron_a_in_HSE06_MHz": 54.8, "VASP's_error_percent": {"HSE06": 21, "r²SCAN": -7}}, "with s-like spin": {"all_electron_a_in_HSE06_MHz": -40.1, "VASP's_error_percent": {"HSE06": -18, "r²SCAN": 28, "PBEsol": -20}}, "VASP's_error_in_b_in_HSE06_percent": 6}}}, "about_the_shells": "No symmetry was imposed on the runs. The approximate point group has those of the crystal's operations that keep the nearby atoms within 0.07 Å (0.2 Å in a flexible network, if its bonds match), and the main spins and their couplings within 15%, in HSE06 or on a mesh if one was run. Spins and tensors are averaged over it, since the supercell and its k-point often have less symmetry than the defect. Where they split like nuclei by more than that, the group found is too low. A shell is the nuclei of one element that lie about as far from the defect's middle and whose principal values match within about 5% of the largest, by symmetry or by chance. Its values are their mean, and its place, neighbours and axis are those of one of them. Only the defect's own atoms, those with the most spin and the most strongly coupled are given, and none that lies nearly as close to the defect's image in the next cell. The values are for one frozen structure, whose spin can be gathered on fewer atoms than ESR finds. A real centre that hops or tunnels between like distortions shows their average, and one on another of the host's sites may differ.", "approximate_point_group": "C1", "shells": [{"nucleus": "⁵³Cr", "count": 1, "role": "the defect's own and the one with the most spin in HSE06", "place_Å": "0.00 0.00 0.00", "neighbours": "6 O at 1.97 to 1.99 Å", "spin_on_each_atom": {"HSE06": 2.761, "DD-PBE0": 2.719, "r²SCAN": 2.657, "PBEsol": 2.492}, "spin_in_its_sphere_in_HSE06": {"s": 0.02, "p": 0.026, "d": 2.74}, "isotropic_a_MHz": {"HSE06": 30.5, "DD-PBE0": 29.4, "r²SCAN": 27.0, "PBEsol": 25.5}, "core's_part_of_a_in_HSE06_MHz": 53.5, "axial_b_MHz": {"HSE06": -0.04, "DD-PBE0": -0.04, "r²SCAN": -0.05, "PBEsol": -0.08}, "principal_values_in_HSE06_MHz": [30.5, 30.5, 30.4], "quadrupole_coupling_eQVzz/h_MHz": {"HSE06": 0.62, "DD-PBE0": 0.63, "r²SCAN": 0.66, "PBEsol": 0.65}}, {"nucleus": "¹⁷O", "count": 3, "place_Å": "-1.45 -1.34 -0.05", "from_the_nearest_atom_with_the_most_spin_Å": 1.97, "neighbours": "1 Ti at 1.90 Å, 1 Cr at 1.97 Å and 3 Sr at 2.65 to 2.75 Å", "spin_on_each_atom": {"HSE06": 0.024, "DD-PBE0": 0.025, "r²SCAN": 0.026, "PBEsol": 0.028}, "spin_in_its_sphere_in_HSE06": {"s": -0.001, "p": 0.001}, "isotropic_a_MHz": {"HSE06": 2.98, "DD-PBE0": 2.77, "r²SCAN": 0.96, "PBEsol": 2.69}, "core's_part_of_a_in_HSE06_MHz": 0.25, "axial_b_MHz": {"HSE06": 1.05, "DD-PBE0": 1.07, "r²SCAN": 0.93, "PBEsol": 1.21}, "principal_values_in_HSE06_MHz": [5.08, 2.03, 1.84], "axis_of_b_in_HSE06": "0.72 0.68 0.11", "quadrupole_coupling_eQVzz/h_MHz": {"HSE06": -2.12, "DD-PBE0": -2.08, "r²SCAN": -2.08, "PBEsol": -2.0}, "η_in_HSE06": 0.04}, {"nucleus": "¹⁷O", "count": 3, "place_Å": "1.34 -1.46 -0.04", "from_the_nearest_atom_with_the_most_spin_Å": 1.98, "neighbours": "1 Ti at 1.87 Å, 1 Cr at 1.98 Å and 3 Sr at 2.67 to 2.76 Å", "spin_on_each_atom": {"HSE06": 0.019, "DD-PBE0": 0.02, "r²SCAN": 0.021, "PBEsol": 0.021}, "spin_in_its_sphere_in_HSE06": {"s": -0.001, "p": -0.003}, "isotropic_a_MHz": {"HSE06": 3.18, "DD-PBE0": 2.95, "r²SCAN": 1.34, "PBEsol": 2.87}, "core's_part_of_a_in_HSE06_MHz": 0.01, "axial_b_MHz": {"HSE06": 0.74, "DD-PBE0": 0.74, "r²SCAN": 0.61, "PBEsol": 0.83}, "principal_values_in_HSE06_MHz": [4.66, 2.51, 2.37], "axis_of_b_in_HSE06": "0.71 -0.70 -0.08", "quadrupole_coupling_eQVzz/h_MHz": {"HSE06": -1.81, "DD-PBE0": -1.77, "r²SCAN": -1.76, "PBEsol": -1.67}, "η_in_HSE06": 0.02}, {"nucleus": "⁴⁷Ti", "count": 3, "place_Å": "2.72 2.72 0.05", "from_the_nearest_atom_with_the_most_spin_Å": 3.84, "neighbours": "6 O at 1.86 to 2.05 Å", "spin_on_each_atom": {"HSE06": 0.01, "DD-PBE0": 0.013, "r²SCAN": 0.02, "PBEsol": 0.033}, "spin_in_its_sphere_in_HSE06": {"p": -0.001, "d": 0.01}, "isotropic_a_MHz": {"HSE06": 0.92, "DD-PBE0": 0.98, "r²SCAN": 0.9, "PBEsol": 1.27}, "core's_part_of_a_in_HSE06_MHz": 0.18, "axial_b_MHz": {"HSE06": -0.02, "DD-PBE0": -0.03, "r²SCAN": -0.05, "PBEsol": -0.07}, "principal_values_in_HSE06_MHz": [0.96, 0.94, 0.87], "quadrupole_coupling_eQVzz/h_MHz": {"HSE06": 3.47, "DD-PBE0": 3.47, "r²SCAN": 3.45, "PBEsol": 3.53}, "η_in_HSE06": 0.34}, {"nucleus": "⁴⁷Ti", "count": 3, "place_Å": "-0.03 0.01 3.88", "from_the_nearest_atom_with_the_most_spin_Å": 3.88, "neighbours": "6 O at 1.91 to 2.02 Å", "spin_on_each_atom": {"HSE06": 0.009, "DD-PBE0": 0.013, "r²SCAN": 0.019, "PBEsol": 0.032}, "spin_in_its_sphere_in_HSE06": {"p": -0.001, "d": 0.009}, "isotropic_a_MHz": {"HSE06": 0.86, "DD-PBE0": 0.9, "r²SCAN": 0.85, "PBEsol": 1.17}, "core's_part_of_a_in_HSE06_MHz": 0.17, "axial_b_MHz": {"HSE06": -0.02, "DD-PBE0": -0.03, "r²SCAN": -0.05, "PBEsol": -0.06}, "principal_values_in_HSE06_MHz": [0.89, 0.87, 0.82], "η_in_HSE06": 0.61}, {"nucleus": "¹⁷O", "count": 2, "place_Å": "-2.73 -2.72 1.93", "from_the_nearest_atom_with_the_most_spin_Å": 4.31, "neighbours": "2 Ti at 1.89 to 2.03 Å and 3 Sr at 2.71 to 2.78 Å", "spin_on_each_atom": {"HSE06": 0.002, "DD-PBE0": 0.002, "r²SCAN": 0.002, "PBEsol": 0.004}, "spin_in_its_sphere_in_HSE06": {"p": 0.001}, "isotropic_a_MHz": {"HSE06": -0.08, "DD-PBE0": -0.07, "r²SCAN": -0.11, "PBEsol": 0.02}, "core's_part_of_a_in_HSE06_MHz": 0.07, "axial_b_MHz": {"HSE06": -0.23, "DD-PBE0": -0.24, "r²SCAN": -0.25, "PBEsol": -0.29}, "principal_values_in_HSE06_MHz": [-0.54, 0.15, 0.15], "axis_of_b_in_HSE06": "0.63 0.68 -0.37", "quadrupole_coupling_eQVzz/h_MHz": {"HSE06": -1.13, "DD-PBE0": -1.0, "r²SCAN": -0.91, "PBEsol": -0.56}, "η_in_HSE06": 0.2}], "agreement_between_methods": {"about": "Each is against HSE06. The overlap is 1 − Σ|s − s′|/Σ(|s| + |s′|) over all atoms, and is 1 where their spins are the same. The counts and the mean are over the shells above that have a principal value of 5 MHz or more in HSE06, and the mean is of the changes' sizes, in the principal value whose axis lies nearest to that of HSE06's largest.", "DD-PBE0": {"overlap_of_the_atoms'_spins": 0.99, "shells_with_the_same_sign_of_a": "2 of 2", "same_strongest_shell": true, "mean_change_in_the_largest_principal_value_percent": 3}, "r²SCAN": {"overlap_of_the_atoms'_spins": 0.97, "shells_with_the_same_sign_of_a": "2 of 2", "same_strongest_shell": true, "mean_change_in_the_largest_principal_value_percent": 28}, "PBEsol": {"overlap_of_the_atoms'_spins": 0.91, "shells_with_the_same_sign_of_a": "2 of 2", "same_strongest_shell": true, "mean_change_in_the_largest_principal_value_percent": 8}}, "host_crystal": {"space_group": "I4/mcm", "primitive_cell_Å": ["-5.5178 0.0000 0.0000", "0.0000 -5.5178 0.0000", "2.7589 2.7589 3.9129"], "supercell_matrix": [[-2, 1, 0], [-1, -1, 1], [2, 1, 3]], "nearest_image_Å": 12.3}, "run_times": ["a rough start in PBEsol or PBEsol+U, an HSE06 relaxation, and the couplings in HSE06 and then in the three other methods, in VASP (130 atoms): 8,813 s on 16 vCPUs (AMD EPYC)."]}